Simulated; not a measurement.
{"formula": "K2CrOF5", "space_group": "Cmcm", "property": "refractive index and optical absorption", "method": {"name": "r²SCAN+U by independent particles, moved to HSE06's gap, without excitons, local fields, phonons or spin–orbit coupling", "program": "dft", "known_error": "We have no test on magnets, and in our tests on 54 other crystals with direct gaps over 1.2 eV, it missed the refractive index measured below the gap by 3% on average."}, "notes": ["In a magnet one shift for all transitions is crude, and those within an ion's own shell, which colour many such crystals, are missing.", "The onsets share the error of HSE06's gap. In our tests on 44 magnetic insulators of 3d metals, HSE06 missed the measured gap, mostly an edge of absorption, by 0.7 eV on average, and was usually too wide.", "Coordinates of k are in the reciprocal axes of the conventional cell.", "The remaining notes are on the crystal's structure and ground state.", "In our tests on five chlorides and bromides, the gap in r²SCAN with a U was up to 1.5 eV too narrow. We have tested no fluoride, whose gap may be several eV too narrow.", "r²SCAN+U can choose the wrong magnetic order, or give one to a crystal that really has none."], "caution": "Some of these results are doubtful; see the notes after them.", "structure": {"cell": {"a": 8.482, "b": 7.763, "c": 8.202}, "sites": [["K", "8e", 0.217, 0, 0], ["Cr", "4c", 0, 0.2928, 0.25], ["O", "4c", 0, 0.4945, 0.25], ["F", "4c", 0, 0.0427, 0.25], ["F", "8f", 0, 0.2665, 0.0269], ["F", "8g", 0.2161, 0.265, 0.25]], "relaxed_in": "r²SCAN+U (U = 1 eV on Cr)", "starting_structure": "a calculated one from the Materials Project"}, "values": {"refractive_index_at_long_wavelengths": 1.59, "electronic_permittivity": 2.52, "refractive_index_at_589_nm": 1.61, "refractive_index_at_589_nm_by_polarisation": {"along a": 1.53, "along b": 1.76, "along c": 1.54}, "birefringence_at_long_wavelengths": 0.207, "birefringence_at_589_nm": 0.229, "abbe_number": 35, "onset_of_direct_absorption_at_1_per_μm_eV": 5.11, "onset_above_band_gap_eV": 0.95, "onset_of_direct_absorption_at_10_per_μm_eV": 5.43, "direct_absorption_at_589_nm_per_μm": 0, "efficiency_of_an_ideal_solar_cell_0.5_μm_thick_by_direct_absorption_percent": 0.0}, "ground_state": {"method": "r²SCAN+U", "program": "dft", "energy_above_hull_meV_per_atom": 52, "magnetic_order": "antiferromagnetic", "kind_of_order_is_decided_in_this_method": false}, "notes_on_the_results": {"notes": ["Every transition is moved up by 1.99 eV, which makes the least direct gap 4.16 eV, as in HSE06. That is also its band gap.", "The transition across r²SCAN+U's least direct gap, at the zone-boundary point k = (0, 0, 0.5), is forbidden or nearly so: its Kane energy 2|p|²/m is under 0.01 eV. No transition at that point up to 3.0 eV higher has a mean Kane energy of 1 eV.", "Direct absorption that is under 1 per μm, but can still matter in a thick piece, begins at the least direct gap of 4.16 eV.", "Some polarisation reaches 1 per μm at 4.24 eV, but from 4.25 to 5.09 eV none does, and only at 5.16 eV do they all. By axis, it is first reached at 4.24 eV along a, 5.10 eV along b and 5.16 eV along c. In between, the strongest absorption falls back to 0.00 per μm, at 4.44 eV.", "Up to 11 eV, the mean ε₂, smoothed, has 8 peaks, of which the lowest in energy and the most prominent are 3.8 at 5.8 eV, 2.6 at 7.0 eV, 4.0 at 8.5 eV and 3.2 at 9.9 eV.", "A weaker band lies below the main absorption, and the onset at 1 per μm may be either's.", "The remaining notes are on the crystal's structure and ground state.", "The crystal's relaxation began in space group C2/c with 18 atoms in the primitive cell, and ended within 0.03 Å of the higher symmetry of space group Cmcm.", "The magnetic order is undecided, since the lowest states are too close to rank with confidence.", "The gap depends on the order: in r²SCAN+U and on the same k-points, another state, with a net moment of 1.0 μB per formula unit, has a gap that is 0.18 eV narrower."]}, "run_times": {"this_property": ["HSE06 single point (18 atoms, 32 k-points, spin-polarised): 47 s on 16 vCPUs (AMD EPYC).", "r²SCAN+U single point with independent-particle optics, 2 runs (18 atoms, 150 k-points, spin-polarised): 59 s (1 k-point for the optics, 37 empty bands) and 8.1 min (67 empty bands) on 16 vCPUs (AMD EPYC).", "Together these used 2.6 vCPU-hours."]}}